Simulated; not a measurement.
{"formula": "YCu4ZnGa2", "space_group": "R-3m", "property": "electric field gradients and quadrupole couplings", "method": {"name": "r²SCAN", "program": "dft", "known_error": "In our tests on 74 crystals, 83 quadrupole couplings of various elements lay typically 10% from the measured ones, and within 25% four times in five, though small ones can be far off."}, "caution": "Some of these results are doubtful; see the notes after them.", "structure": {"cell": {"a": 4.115, "c": 24.87}, "sites": [["Y", "3a", 0, 0, 0], ["Cu", "6c", 0, 0, 0.1333], ["Cu", "6c", 0, 0, 0.4043], ["Zn", "3b", 0, 0, 0.5], ["Ga", "6c", 0, 0, 0.2454]], "relaxed_in": "r²SCAN", "starting_structure": "a calculated one from the Alexandria database"}, "values": {"sites": null}, "ground_state": {"method": "r²SCAN", "program": "dft", "energy_above_hull_meV_per_atom": 101, "magnetic_order": "none"}, "notes_on_the_results": {"notes": ["The gradients are for atoms at rest. Vzz is the tensor's principal value of largest size, in 10²¹ V/m², and η its asymmetry. C_Q is the size of eQVzz/h, for ⁶³Cu, which has spin 3/2 and Q = −220 mb (Stone, IAEA, INDC(NDS)-0833, 2021). A site's number counts its element's sites in the structure's order. None is given as a value, since a gradient at Cu didn't settle.", "The gradient at Cu1 didn't settle, since its Vzz of about +0.04 changes by 0.06 on a coarser mesh of k-points.", "At Cu2, Vzz = +1.13 along c (towards a neighbouring Zn) and η = 0, so ⁶³Cu has C_Q = 6.03 MHz and its NQR line at 3.02 MHz. A coarser mesh of k-points changes it by 8%.", "By Löwdin's projections, Cu2's d orbitals hold 9.72 electrons, and dxy + dx²−y² − (dxz + dyz)/2 − dz² is −0.03, with z along the axis of Vzz. These counts move charge from anions to cations, so they compare only between sites with like neighbours, and to about 0.03 electron. A positive imbalance makes Vzz more positive, but uneven p orbitals, which aren't counted, often outweigh it.", "Vzz at other sites: Y −0.81, Zn +0.36, Ga +4.26.", "At another element's site that isn't called unsure, a coarser mesh of k-points may change the gradient by up to a quarter, or by 0.04 × 10²¹ V/m² where it is small."]}, "run_times": {"this_property": ["r²SCAN single point with electric field gradients, 2 runs (8 atoms): 8 s (1,728 k-points) and 21 s (3,200 k-points) on 16 vCPUs (AMD EPYC).", "r²SCAN single point (8 atoms, 722 k-points): 56 s on 4 vCPUs (Intel Xeon).", "Together these used 11 vCPU-minutes."]}}